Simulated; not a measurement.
{"formula": "BaCu5AgP2", "space_group": "P4/mmm", "property": "surface energy and work function", "of": {"face": "(1 0 0)", "terminations": ["BaCu2Ag, with Cu3P2 at 2.06 Å beneath it as cut", "Cu3P2, with BaCu2Ag at 2.06 Å beneath it as cut"]}, "method": {"name": "r²SCAN on a slab", "program": "dft", "known_error": "In our r²SCAN tests, work functions were 0.2 eV too low on average and up to 0.7 (37 faces of 16 crystals), and five elements' mean surface energies within 21% of measurement; compounds' are untested."}, "notes": ["The surface stress is rough: in our test on one face of a metal, it went from 0.8 to 1.9 N/m with the mesh and the thickness.", "The cut breaks 16.4 Cu–Cu (2.62 to 2.92 Å), 10.9 Ba–P (3.46 Å), 10.9 Cu–Ag (2.62 to 2.92 Å) and 5.5 Cu–P (2.28 Å) bonds per nm², for the two new faces together.", "The slab's two sides differ, so its energy and stress are their means, and any pair of numbers is in the order of the terminations.", "The slab is bare and stoichiometric. A learned potential (PET-OMat) chose its cut and starting positions, from which r²SCAN relaxed it, with its middle held. A reconstruction may have been missed, and no other thickness was tried."], "caution": "Some of these results are doubtful; see the notes after them.", "structure": {"cell": {"a": 4.126, "c": 8.867}, "sites": [["Ba", "1a", 0, 0, 0], ["Cu", "1d", 0.5, 0.5, 0.5], ["Cu", "4i", 0, 0.5, 0.3185], ["Ag", "1b", 0, 0, 0.5], ["P", "2h", 0.5, 0.5, 0.2098]], "relaxed_in": "r²SCAN", "starting_structure": "a calculated one from the Materials Project", "slab": {"atoms": 27, "thickness_A": 12.4, "surface_cell": {"a": 4.13, "b": 8.87, "gamma": 90.0}}}, "values": {"mean_surface_energy_J_per_m2": 1.03, "work_function_eV": [3.25, 5.09], "mean_tensile_surface_stress_averaged_over_directions_N_per_m": 0.7, "outer_atoms_move_out_from_slab_middle_A": [{"Ba": -0.23, "Cu": -0.18, "Ag": 0.77}, {"Cu": {"least": -0.09, "greatest": 0.23}, "P": 0.08}]}, "ground_state": {"method": "r²SCAN", "program": "dft", "energy_above_hull_meV_per_atom": 17, "magnetic_order": "none"}, "notes_on_the_results": {"notes": ["Those differ slightly, which adds to the error of any difference between the runs, and can by itself fail a check.", "Relaxing forms new Cu–Cu bonds of 2.41 Å in place of severed ones."]}, "run_times": {"this_property": ["The learned potential PET-OMat, first guess at the structure, which DFT may not use (9 atoms): 10 s on 4 vCPUs (AMD EPYC).", "The learned potential PET-OMat, screening and relaxations of candidate slabs, 3 runs (at most 112 atoms): from 34 s (1 face) to 4.3 min (13 faces) on 16 vCPUs, summing to 6.6 min.", "r²SCAN relaxation in a fixed cell, 3 runs (cell with vacuum): from 42 s (36 atoms, 49 k-points, 4 steps) to 1.8 min (27 atoms, 36 k-points, 5 steps) on 16 vCPUs (Intel Xeon), summing to 4.0 min.", "r²SCAN single point (36 atoms, 100 k-points, cell with vacuum): 2.7 min on 16 vCPUs (Intel Xeon).", "r²SCAN single point, 5 runs: from 30 s (9 atoms, 1,568 k-points) to 1.9 min (27 atoms, 98 k-points, cell with vacuum) on 16 vCPUs (Intel Xeon), summing to 5.4 min.", "Together these used 5.0 vCPU-hours.", "These runs were for 3 cuts of its faces together."]}}